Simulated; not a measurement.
{"property": "migration barrier of a dopant or an impurity", "host": "YF3", "host_structure": "orthorhombic", "guest": "C", "defect": "interstitial C", "charge": -2, "unpaired_electrons": 2, "choice_of_charge": "A rough first look in r²SCAN tried the charges +4, +2, 0 and −2. This one was taken as the lowest of those over part of the gap. It needn't be the stable one at a given Fermi level.", "definition": "The highest point of the lowest path that was found on which the guest can travel without end in at least one direction, counted from the defect's lowest form (a form is a relaxed local minimum), at a fixed charge and spin. As for diffusion in equilibrium, the path needn't pass through that form, though a guest that starts there has to get out of it first. The guest may take a host atom's site while that atom stays beside it (within 3.3 Å for the lowest form, unless the path has a lower one, and about 4.6 Å on the way, or 0.3 Å more in the larger cell). It leaves out the energy to form the defect, and any trapping at others.", "method": "Plane-wave PAW DFT in our DFT code, on the host's r²SCAN lattice, with the supercell fixed and all atoms free. Forms were relaxed from many starts and joined by climbing-image elastic bands, in r²SCAN at 420 eV, in 64 sites with one mean-value k-point. The search then went on from its low forms and hops in 256 sites with the Γ point. In all it took 436 relaxations and 332 bands in r²SCAN. r²SCAN's barrier is from single points on the deciding structures, at 520 eV with one mean-value k-point. HSE06's adds to each of those the change from r²SCAN to HSE06 in the 64-site cell, where both relaxed the forms and the bands. HSE06 had no search of its own. The number of unpaired electrons was held, and a path on which it changes could be lower. A charged cell has a uniform background, and no correction, which would nearly cancel in a barrier. There is no zero-point, thermal, spin–orbit or added dispersion term.", "known_errors": "Against measured barriers of interstitials, r²SCAN missed 13 in covalent semiconductors, mostly silicon, by 0.11 eV on average (at worst 0.75 too low); 5 of H, Li and He in TiO₂, SnO₂ and In₂O₃ by 0.42 eV on average (at worst 1.15 too low); and 10 loosely measured ones, most in nitrides, by 0.43 eV on average (at worst 1.15 too low). HSE06 did about as well. None was of a halogen or in HfO₂, ZrO₂ or Al₂O₃, and a measured barrier can include trapping or be along a harder direction. The search can miss a lower form or path. A second one, with other random starts and twice the effort, moved 3 of 97 barriers by over 0.1 eV. VASP, on the same structures, came within 0.02 eV of 18 r²SCAN barriers of closed-shell defects in hosts with a gap, on average, and 0.11 at worst.", "migration_barrier_eV": {"r2SCAN": 0.87, "HSE06": 0.87}, "r2SCAN_barrier_is_for_travel": "along [0 0 1]", "directions": {"about": "These are r²SCAN's as relaxed, and those by extent count from form A. Directions and planes are in the conventional cell, and stand for their equivalents, which together may span more dimensions than one path does. All but the lowest had a lighter search, and so are upper bounds.", "r2SCAN_barriers_by_extent_of_travel_eV": {"along [0 0 1]": 0.87, "within the (1 0 0) plane": 0.97, "in all three dimensions": 1.19}, "if_it_never_rests_on_a_host_site": {"r2SCAN_barrier_eV": 0.57, "from_a_form_whose_r2SCAN_energy_is_eV": 0.62, "which_is": "C 0.7 Å from a site of F, with a displaced F atom 2.5 Å from it. Nearest to the guest are 4 Y at 2.34 to 2.55 Å, 4 F at 2.48 to 2.55 Å and 1 F at 2.81 Å."}}, "path": {"about": "Structures and energies here are r²SCAN's as relaxed, before the final single points, and energies count from form A. A letter stands for all of a form's copies by symmetry, and a hop may be taken either way. Up to five of the lowest forms are listed, with those on the path. Other atoms than those named may lie well off their sites.", "forms": {"A": {"r2SCAN_energy_eV": 0.0, "is": "C on a site of F, with a displaced F atom 3.1 Å from it. Nearest to the guest are 3 Y at 2.32 to 2.44 Å and 4 F at 2.67 to 2.85 Å."}, "B": {"r2SCAN_energy_eV": 0.21, "is": "C 0.3 Å from a site of F, with a displaced F atom 2.7 Å from it. Nearest to the guest are 3 Y at 2.35 to 2.40 Å, 9 F at 2.66 to 2.94 Å and 1 Y at 2.77 Å."}, "C": {"r2SCAN_energy_eV": 0.24, "is": "C on a site of F, with a displaced F atom 3.0 Å from it. Nearest to the guest are 3 Y at 2.34 to 2.42 Å and 4 F at 2.71 to 2.90 Å."}, "D": {"r2SCAN_energy_eV": 0.28, "is": "C on a site of F, with a displaced F atom 2.8 Å from it. Nearest to the guest are 3 Y at 2.32 to 2.41 Å and 6 F at 2.77 to 2.86 Å."}, "E": {"r2SCAN_energy_eV": 0.34, "is": "C on a site of F, with a displaced F atom 3.1 Å from it. Nearest to the guest are 3 Y at 2.34 to 2.37 Å and 7 F at 2.64 to 2.89 Å."}, "F": {"r2SCAN_energy_eV": 0.43, "is": "C on a site of F, with a displaced F atom 2.6 Å from it. Nearest to the guest are 3 Y at 2.30 to 2.37 Å and 4 F at 2.64 to 2.77 Å."}, "G": {"r2SCAN_energy_eV": 0.48, "is": "C on a site of F, with a displaced F atom 3.3 Å from it. Nearest to the guest are 3 Y at 2.33 to 2.35 Å and 7 F at 2.64 to 2.91 Å."}, "H": {"r2SCAN_energy_eV": 0.49, "is": "C on a site of F, with a displaced F atom 2.6 Å from it. Nearest to the guest are 3 Y at 2.32 to 2.33 Å and 6 F at 2.62 to 2.83 Å."}, "I": {"r2SCAN_energy_eV": 0.58, "is": "C 0.4 Å from a site of F, with a displaced F atom 3.8 Å from it. Nearest to the guest are 3 Y at 2.34 to 2.38 Å and 8 F at 2.54 to 2.87 Å."}, "J": {"r2SCAN_energy_eV": 0.62, "is": "C 0.7 Å from a site of F, with a displaced F atom 2.5 Å from it. Nearest to the guest are 4 Y at 2.34 to 2.55 Å, 4 F at 2.48 to 2.55 Å and 1 F at 2.81 Å."}}, "hops": [{"hop": 1, "between": ["G", "B"], "largest_moves": "F by 1.8 Å and F by 1.4 Å", "r2SCAN_energies_along_it_eV": [0.48, 0.54, 0.69, 0.67, 0.53, 0.38, 0.28, 0.21]}, {"hop": 2, "between": ["H", "G"], "largest_moves": "F by 1.4 Å", "r2SCAN_energies_along_it_eV": [0.49, 0.51, 0.54, 0.53, 0.51, 0.48]}, {"hop": 3, "between": ["F", "H"], "largest_moves": "F by 2.8 Å", "r2SCAN_energies_along_it_eV": [0.43, 0.63, 0.79, 0.83, 0.79, 0.69, 0.55, 0.49]}, {"hop": 4, "between": ["I", "F"], "largest_moves": "F by 1.0 Å and F by 1.0 Å", "r2SCAN_energies_along_it_eV": [0.58, 0.71, 0.63, 0.49, 0.43]}, {"hop": 5, "between": ["J", "I"], "largest_moves": "F by 1.8 Å and F by 1.3 Å", "r2SCAN_energies_along_it_eV": [0.62, 0.66, 0.73, 0.76, 0.7, 0.65, 0.58]}, {"hop": 6, "between": ["J", "E"], "largest_moves": "F by 2.8 Å, C by 2.3 Å and F by 1.8 Å", "r2SCAN_energies_along_it_eV": [0.62, 0.75, 0.87, 0.78, 0.66, 0.59, 0.41, 0.34], "is_the_highest": true}, {"hop": 7, "between": ["E", "F"], "largest_moves": "F by 1.9 Å, F by 1.9 Å and F by 1.3 Å", "r2SCAN_energies_along_it_eV": [0.34, 0.38, 0.43, 0.52, 0.65, 0.68, 0.56, 0.43]}], "a_sequence_of_hops_that_repeats": [1, 2, 3, 4, 5, 6, 7, 3, 2, 1], "at_the_highest_saddle": "Nearest to the guest are 2 Y at 2.32 to 2.33 Å, 3 F at 2.37 to 2.41 Å, 1 Y at 2.67 Å and 1 F at 2.75 Å.", "r2SCAN_top_of_the_lowest_path_found_that_passes_through_A_as_relaxed_eV": 0.97}, "other_spins_with_energies_over_this_lowest_form": [{"unpaired_electrons": 0, "is_a_closed_shell": true, "lowest_form_eV": {"r2SCAN": 0.16, "HSE06": 0.1}, "top_of_its_path_eV": {"r2SCAN": 1.23, "HSE06": 1.17}}], "r2SCAN_as_relaxed_by_sites_in_the_supercell_eV": {"64": 0.78, "256": 0.87, "64, for the larger cell's form and saddle": 0.78}, "structures": {"about": "The cells are the host's r²SCAN ones. The atoms are those within 4.5 Å of the guest, in Å from it, as r²SCAN relaxed them. The saddle needn't lie beside the lowest form.", "space_group": "Pnma (62)", "conventional_cell_ang": [[6.374, 0.0, 0.0], [0.0, 6.862, 0.0], [0.0, 0.0, 4.377]], "supercell_ang": [[12.748, 0.0, -8.754], [-12.748, 0.0, -8.754], [0.0, 13.723, 8.754]], "lowest_form": ["C 0.00 0.00 0.00", "Y -2.22 0.12 -0.64", "Y 0.89 0.21 2.20", "Y 0.89 0.27 -2.25", "F 2.28 -1.09 -0.87", "F 1.17 -2.01 1.48", "F -1.01 1.69 -1.94", "F 2.25 1.54 -0.83", "F -0.90 -1.09 2.63", "F 1.14 2.40 1.40", "F -1.11 -0.56 -2.76", "F -0.98 1.53 2.50", "F -1.96 -2.10 -1.25", "F -2.07 2.39 0.25", "F -2.46 -1.83 0.90", "F 0.25 -3.23 -0.67", "F 3.14 0.22 1.55", "F -3.28 0.39 1.55", "Y -0.81 -3.17 1.67", "F 1.04 -1.94 -2.99", "F 0.24 3.71 -0.66", "Y 2.39 -3.20 -0.01", "F 1.16 2.43 -3.00", "Y -0.77 3.63 1.62", "Y 4.09 0.22 -0.54", "F 3.16 0.24 -2.88", "Y -0.87 -3.21 -2.74", "F 2.21 -1.06 3.61", "Y 2.42 3.65 0.00", "Y -2.30 0.22 3.82", "F -4.26 -1.04 -0.84", "F -3.42 0.26 -2.90", "F 2.23 1.53 3.59"], "highest_saddle": ["C 0.00 0.00 0.00", "Y 1.18 -1.96 0.40", "Y -0.21 1.45 -1.81", "F 0.21 -1.37 -1.92", "F 1.68 0.06 1.69", "F -1.52 1.87 0.09", "Y -0.19 1.31 2.31", "F -1.07 -2.32 1.01", "F 2.14 1.51 -1.41", "F -2.07 0.11 -2.18", "Y -1.85 -2.01 -1.33", "F 1.11 2.66 1.01", "F -2.17 0.11 2.18", "F 3.16 -0.76 -0.07", "F -3.24 -0.74 0.02", "F -0.07 -0.81 3.24", "Y 3.01 1.40 0.67", "F 1.04 0.30 -3.42", "F -0.07 -3.48 -0.96", "F 0.01 3.63 -1.16", "Y -3.48 1.44 0.85", "F 2.49 -2.11 -2.17", "F 2.25 -2.22 2.43", "Y -1.96 -2.06 3.01", "F -2.16 2.74 -2.22", "F -2.20 2.67 2.30", "F 1.79 1.68 3.38", "F -1.20 -2.16 -3.63", "F 1.08 2.77 -3.33", "F 1.05 -4.22 1.14"]}, "warnings_in_any_run_including_those_set_aside": {"cutoff_below_recommended": "The cutoff of 420 eV is below the recommended 500 eV.", "changed_orbitals": "An atom's p, d or f electrons moved to other orbitals or atoms between two SCF runs.", "neb_electronic_states": "The barrier may be based on energies from two different electronic states.", "barrier_in_doubt": "The path is highest at an end point, so it has no barrier, to the accuracy of force_tolerance.", "neb_end_point": "The last end point has a residual force of 0.0997 eV/Å, so the barrier from this end point is underestimated.", "changed_spin": "The magnetic moment of an atom or the cell changed by 0.2 Bohr magnetons between two SCF runs.", "lost_moment": "An atom or the cell lost its initial magnetic moment."}, "run_times": ["a first look at one charge, with several r²SCAN relaxations side by side, in our DFT code (65 atoms): 200 s on 16 vCPUs (AMD EPYC).", "a stretch of the search, which is many r²SCAN relaxations and elastic bands, in our DFT code, 16 runs (65 to 257 atoms): 1,924 to 7,807 s each on 16 vCPUs (AMD EPYC).", "r²SCAN single point, in our DFT code, 6 runs (65 atoms): 9 to 16 s each on 16 vCPUs (AMD EPYC).", "r²SCAN single point, at the higher cutoff and on the finer mesh, in our DFT code, 13 runs (257 atoms): 61 to 203 s each on 16 vCPUs (AMD EPYC).", "relaxations in r²SCAN and then in HSE06, in our DFT code, 4 runs (65 atoms): 54 to 131 s each on 16 vCPUs (AMD EPYC).", "elastic bands in r²SCAN and then in HSE06, with their ends' relaxations, in our DFT code, 9 runs (65 atoms): 286 to 1,902 s each on 16 vCPUs (AMD EPYC).", "HSE06 single point, in our DFT code, 2 runs (65 atoms): 39 to 80 s each on 16 vCPUs (AMD EPYC).", "r²SCAN single points that test a closed shell against spin-polarised states, in our DFT code (257 atoms): 1,448 s on 16 vCPUs (Intel Xeon).", "r²SCAN and HSE06 single points that test a closed shell against spin-polarised states, in our DFT code, 2 runs (65 atoms): 222 to 236 s each on 16 vCPUs (AMD EPYC)."]}